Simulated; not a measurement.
{"series": "Core levels of the products of the adsorption of AcOH on AlN(10-10)", "what_changes": "how the surface is ended", "about": "These values are gathered from the members' own records, and the series may have further members that aren't given here. A pair of members is compared in the methods that have both. The methods disagree on it if two put it in opposite orders, each by more than any stated margin, and it's otherwise too close to tell if one is within that margin. Signs are counted likewise. A percentage is null where the mean size is within the margin. Agreement between methods doesn't show that they're right.", "quantities": [{"quantity": "O 1s binding energy from the clean face's vacuum level, in eV", "methods_and_checks": ["Plane-wave PAW DFT in VASP 6.6.1, as the difference of total energies with and without a core hole, corrected on a surface for the hole's periodic images. Each functional takes the same structure, which r²SCAN+rVV10 in our DFT code relaxed, mostly from a learned potential's proposal. Each element's binding energies are tied to one measured line, so the functionals' agreement on their size shows little, and it's their changes between members that test them. The runs have a frozen core, and on our test molecules r²SCAN's 2p shifts of Al, Si, P and S were on average 6 to 7% larger than all-electron PySCF's, by up to 0.6 eV, and some metals' were off by as large a share or more. A small shift whose initial- and final-state parts nearly cancel can be off by a larger one. A member with unlike atoms of an element gives the sort that its note names. Unless the quantity names an element, that atom can be of another element from one member to the next, as the one that binds comes first. Outside metals each face has its own zero, its vacuum level, so a change of binding energy between faces includes that of their potentials, and spectra wouldn't show it as it stands. Members can differ in their site and coverage, and their own records have the known errors."], "members": [{"member": "bare AlN(10-10)", "note": "1s of O in C2H3O2, bonded to C, and to Al of the surface; its sort is unchecked against measurements", "r²SCAN": 537.91, "HSE06": 537.86, "PBEsol": 537.93}, {"member": "AlN(10-10), with one NH₂ on each top Al and one H on each top N", "note": "1s of O in C2H3O2 (which has no bond to the surface), bonded to C; its sort is unchecked against measurements", "r²SCAN": 534.93, "HSE06": 534.85, "PBEsol": 534.98}], "agreement": {"margin": 0.1, "all methods": {"on_each_member's_sign": {"agree": 2, "disagree": 0}, "on_each_pair's_order": {"agree": 1, "disagree": 0}}, "HSE06 against r²SCAN": {"on_each_member's_sign": {"agree": 2, "disagree": 0}, "on_each_pair's_order": {"agree": 1, "disagree": 0}, "mean_difference": -0.065, "mean_absolute_difference_as_percent_of_the_mean_size": 0.0, "mean_absolute_difference_in_changes_between_members_as_percent_of_their_mean_size": 1.0}, "PBEsol against r²SCAN": {"on_each_member's_sign": {"agree": 2, "disagree": 0}, "on_each_pair's_order": {"agree": 1, "disagree": 0}, "mean_difference": 0.035, "mean_absolute_difference_as_percent_of_the_mean_size": 0.0, "mean_absolute_difference_in_changes_between_members_as_percent_of_their_mean_size": 1.0}}}, {"quantity": "shift from free AcOH's O bonded to C, in eV", "methods_and_checks": ["Plane-wave PAW DFT in VASP 6.6.1, as the difference of total energies with and without a core hole, corrected on a surface for the hole's periodic images. Each functional takes the same structure, which r²SCAN+rVV10 in our DFT code relaxed, mostly from a learned potential's proposal. Each element's binding energies are tied to one measured line, so the functionals' agreement on their size shows little, and it's their changes between members that test them. The runs have a frozen core, and on our test molecules r²SCAN's 2p shifts of Al, Si, P and S were on average 6 to 7% larger than all-electron PySCF's, by up to 0.6 eV, and some metals' were off by as large a share or more. A small shift whose initial- and final-state parts nearly cancel can be off by a larger one. A member with unlike atoms of an element gives the sort that its note names. Unless the quantity names an element, that atom can be of another element from one member to the next, as the one that binds comes first. Outside metals each face has its own zero, its vacuum level, so a change of binding energy between faces includes that of their potentials, and spectra wouldn't show it as it stands. Members can differ in their site and coverage, and their own records have the known errors."], "members": [{"member": "bare AlN(10-10)", "note": "1s of O in C2H3O2, bonded to C, and to Al of the surface; counted from free AcOH's O bonded to C; its sort is unchecked against measurements", "r²SCAN": -0.28, "HSE06": -0.34, "PBEsol": -0.33}, {"member": "AlN(10-10), with one NH₂ on each top Al and one H on each top N", "note": "1s of O in C2H3O2 (which has no bond to the surface), bonded to C; counted from free AcOH's O bonded to C; its sort is unchecked against measurements", "r²SCAN": -3.26, "HSE06": -3.34, "PBEsol": -3.28}], "agreement": {"margin": 0.1, "all methods": {"on_each_member's_sign": {"agree": 2, "disagree": 0}, "on_each_pair's_order": {"agree": 1, "disagree": 0}}, "HSE06 against r²SCAN": {"on_each_member's_sign": {"agree": 2, "disagree": 0}, "on_each_pair's_order": {"agree": 1, "disagree": 0}, "mean_difference": -0.07, "mean_absolute_difference_as_percent_of_the_mean_size": 4.0, "mean_absolute_difference_in_changes_between_members_as_percent_of_their_mean_size": 0.7}, "PBEsol against r²SCAN": {"on_each_member's_sign": {"agree": 2, "disagree": 0}, "on_each_pair's_order": {"agree": 1, "disagree": 0}, "mean_difference": -0.035, "mean_absolute_difference_as_percent_of_the_mean_size": 2.0, "mean_absolute_difference_in_changes_between_members_as_percent_of_their_mean_size": 1.0}}}, {"quantity": "C 1s binding energy from the clean face's vacuum level, in eV", "methods_and_checks": ["Plane-wave PAW DFT in VASP 6.6.1, as the difference of total energies with and without a core hole, corrected on a surface for the hole's periodic images. Each functional takes the same structure, which r²SCAN+rVV10 in our DFT code relaxed, mostly from a learned potential's proposal. Each element's binding energies are tied to one measured line, so the functionals' agreement on their size shows little, and it's their changes between members that test them. The runs have a frozen core, and on our test molecules r²SCAN's 2p shifts of Al, Si, P and S were on average 6 to 7% larger than all-electron PySCF's, by up to 0.6 eV, and some metals' were off by as large a share or more. A small shift whose initial- and final-state parts nearly cancel can be off by a larger one. A member with unlike atoms of an element gives the sort that its note names. Unless the quantity names an element, that atom can be of another element from one member to the next, as the one that binds comes first. Outside metals each face has its own zero, its vacuum level, so a change of binding energy between faces includes that of their potentials, and spectra wouldn't show it as it stands. Members can differ in their site and coverage, and their own records have the known errors."], "members": [{"member": "bare AlN(10-10)", "note": "1s of C in C2H3O2, bonded to 2 O and C; its own record has a doubt; its sort is unchecked against measurements. Its energy was slow to settle, probably as electrons drifted into a level that the hole pulls down, so every functional's value may include some or all of that transfer. Its values, but for PBEsol's, are from a second start, which stops sooner, with less transfer of electrons, and where a transfer is real the first may be the better.", "HSE06": 294.34, "PBEsol": 293.78}, {"member": "AlN(10-10), with one NH₂ on each top Al and one H on each top N", "note": "1s of C in C2H3O2 (which has no bond to the surface), bonded to 2 O and C; its sort is unchecked against measurements", "r²SCAN": 292.06, "HSE06": 292.25, "PBEsol": 291.94}]}, {"quantity": "shift from free AcOH's C bonded to 2 O and C, in eV", "methods_and_checks": ["Plane-wave PAW DFT in VASP 6.6.1, as the difference of total energies with and without a core hole, corrected on a surface for the hole's periodic images. Each functional takes the same structure, which r²SCAN+rVV10 in our DFT code relaxed, mostly from a learned potential's proposal. Each element's binding energies are tied to one measured line, so the functionals' agreement on their size shows little, and it's their changes between members that test them. The runs have a frozen core, and on our test molecules r²SCAN's 2p shifts of Al, Si, P and S were on average 6 to 7% larger than all-electron PySCF's, by up to 0.6 eV, and some metals' were off by as large a share or more. A small shift whose initial- and final-state parts nearly cancel can be off by a larger one. A member with unlike atoms of an element gives the sort that its note names. Unless the quantity names an element, that atom can be of another element from one member to the next, as the one that binds comes first. Outside metals each face has its own zero, its vacuum level, so a change of binding energy between faces includes that of their potentials, and spectra wouldn't show it as it stands. Members can differ in their site and coverage, and their own records have the known errors."], "members": [{"member": "bare AlN(10-10)", "note": "1s of C in C2H3O2, bonded to 2 O and C; counted from free AcOH's C bonded to 2 O and C; its own record has a doubt; its sort is unchecked against measurements. Its energy was slow to settle, probably as electrons drifted into a level that the hole pulls down, so every functional's value may include some or all of that transfer. Its values, but for PBEsol's, are from a second start, which stops sooner, with less transfer of electrons, and where a transfer is real the first may be the better.", "HSE06": -1.14, "PBEsol": -1.38}, {"member": "AlN(10-10), with one NH₂ on each top Al and one H on each top N", "note": "1s of C in C2H3O2 (which has no bond to the surface), bonded to 2 O and C; counted from free AcOH's C bonded to 2 O and C; its sort is unchecked against measurements", "r²SCAN": -3.2, "HSE06": -3.23, "PBEsol": -3.23}]}, {"quantity": "shift from free AcOH's C bonded to 3 H and C, in eV", "methods_and_checks": ["Plane-wave PAW DFT in VASP 6.6.1, as the difference of total energies with and without a core hole, corrected on a surface for the hole's periodic images. Each functional takes the same structure, which r²SCAN+rVV10 in our DFT code relaxed, mostly from a learned potential's proposal. Each element's binding energies are tied to one measured line, so the functionals' agreement on their size shows little, and it's their changes between members that test them. The runs have a frozen core, and on our test molecules r²SCAN's 2p shifts of Al, Si, P and S were on average 6 to 7% larger than all-electron PySCF's, by up to 0.6 eV, and some metals' were off by as large a share or more. A small shift whose initial- and final-state parts nearly cancel can be off by a larger one. A member with unlike atoms of an element gives the sort that its note names. Unless the quantity names an element, that atom can be of another element from one member to the next, as the one that binds comes first. Outside metals each face has its own zero, its vacuum level, so a change of binding energy between faces includes that of their potentials, and spectra wouldn't show it as it stands. Members can differ in their site and coverage, and their own records have the known errors."], "members": [{"member": "bare AlN(10-10)", "note": "1s of C in C2H3O2, bonded to 3 H and C; counted from free AcOH's C bonded to 3 H and C; its sort is unchecked against measurements", "r²SCAN": -0.69, "HSE06": -0.67, "PBEsol": -0.73}, {"member": "AlN(10-10), with one NH₂ on each top Al and one H on each top N", "note": "1s of C in C2H3O2 (which has no bond to the surface), bonded to 3 H and C; counted from free AcOH's C bonded to 3 H and C; its sort is unchecked against measurements", "r²SCAN": -2.43, "HSE06": -2.42, "PBEsol": -2.46}], "agreement": {"margin": 0.1, "all methods": {"on_each_member's_sign": {"agree": 2, "disagree": 0}, "on_each_pair's_order": {"agree": 1, "disagree": 0}}, "HSE06 against r²SCAN": {"on_each_member's_sign": {"agree": 2, "disagree": 0}, "on_each_pair's_order": {"agree": 1, "disagree": 0}, "mean_difference": 0.015, "mean_absolute_difference_as_percent_of_the_mean_size": 1.0, "mean_absolute_difference_in_changes_between_members_as_percent_of_their_mean_size": 0.6}, "PBEsol against r²SCAN": {"on_each_member's_sign": {"agree": 2, "disagree": 0}, "on_each_pair's_order": {"agree": 1, "disagree": 0}, "mean_difference": -0.035, "mean_absolute_difference_as_percent_of_the_mean_size": 2.2, "mean_absolute_difference_in_changes_between_members_as_percent_of_their_mean_size": 0.6}}}, {"quantity": "shift from the substrate's own line, of a surface atom that the species has changed, in eV", "methods_and_checks": ["Plane-wave PAW DFT in VASP 6.6.1, as the difference of total energies with and without a core hole, corrected on a surface for the hole's periodic images. Each functional takes the same structure, which r²SCAN+rVV10 in our DFT code relaxed, mostly from a learned potential's proposal. Each element's binding energies are tied to one measured line, so the functionals' agreement on their size shows little, and it's their changes between members that test them. The runs have a frozen core, and on our test molecules r²SCAN's 2p shifts of Al, Si, P and S were on average 6 to 7% larger than all-electron PySCF's, by up to 0.6 eV, and some metals' were off by as large a share or more. A small shift whose initial- and final-state parts nearly cancel can be off by a larger one. A member with unlike atoms of an element gives the sort that its note names. Unless the quantity names an element, that atom can be of another element from one member to the next, as the one that binds comes first. Outside metals each face has its own zero, its vacuum level, so a change of binding energy between faces includes that of their potentials, and spectra wouldn't show it as it stands. Members can differ in their site and coverage, and their own records have the known errors."], "members": [{"member": "bare AlN(10-10)", "note": "2p3/2 of surface Al bonded to 3 N, and to O of the species; the mean of 1 at 0.42 and 1 at 1.07 in r²SCAN; its sort is unchecked against measurements", "r²SCAN": 0.75, "HSE06": 0.78, "PBEsol": 0.71}, {"member": "AlN(10-10), with one NH₂ on each top Al and one H on each top N", "note": "1s of surface N bonded to 3 H and Al; its sort is unchecked against measurements", "r²SCAN": 3.0, "HSE06": 2.98, "PBEsol": 2.78}], "agreement": {"margin": 0.1, "all methods": {"on_each_member's_sign": {"agree": 2, "disagree": 0}, "on_each_pair's_order": {"agree": 1, "disagree": 0}}, "HSE06 against r²SCAN": {"on_each_member's_sign": {"agree": 2, "disagree": 0}, "on_each_pair's_order": {"agree": 1, "disagree": 0}, "mean_difference": 0.005, "mean_absolute_difference_as_percent_of_the_mean_size": 1.3, "mean_absolute_difference_in_changes_between_members_as_percent_of_their_mean_size": 2.2}, "PBEsol against r²SCAN": {"on_each_member's_sign": {"agree": 2, "disagree": 0}, "on_each_pair's_order": {"agree": 1, "disagree": 0}, "mean_difference": -0.13, "mean_absolute_difference_as_percent_of_the_mean_size": 6.9, "mean_absolute_difference_in_changes_between_members_as_percent_of_their_mean_size": 8.0}}}]}